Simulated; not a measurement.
{"formula": "Na3BiO3", "space_group": "I-43m", "property": "effective masses", "method": {"name": "r²SCAN without spin–orbit coupling or phonons, as the bare bands' conductivity masses, averaged over each edge's carriers at 300 K", "program": "The DFT code and BoltzTraP2 26.3.1"}, "notes": ["The distance to the next band is the least at one k-point, among the states within 0.1 eV of the edge.", "Spin–orbit coupling on its heavy atoms can change the masses markedly.", "The remaining notes are on the crystal's structure and ground state.", "With spin–orbit coupling a gap in r²SCAN is usually too narrow, so it needn't be nearer the real one than the gap without."], "caution": "Some of these results are doubtful; see the notes after them.", "values": {"electron_mass_mₑ": 8.6, "electron_density_of_states_mass_mₑ": 17, "effective_density_of_conduction_states_at_300_K_per_cm3": 1.8e+21, "conduction_bottom_at": "H", "distance_to_the_next_conduction_band_eV": 0.0, "hole_mass_mₑ": 12, "hole_density_of_states_mass_mₑ": 20, "effective_density_of_valence_states_at_300_K_per_cm3": 2.2e+21, "valence_top_at": "Γ", "distance_to_the_next_valence_band_eV": 0.0}, "structure": {"cell": {"a": 9.606}, "sites": [["Na", "24g", 0.1229, 0.1229, 0.4021], ["Bi", "8c", 0.3575, 0.3575, 0.3575], ["O", "24g", 0.1289, 0.1289, 0.6436]], "relaxed_in": "r²SCAN", "starting_structure": "a calculated one from the Materials Project"}, "ground_state": {"method": "r²SCAN", "program": "dft", "energy_above_hull_meV_per_atom": 0, "magnetic_order": "none"}, "notes_on_the_results": {"notes": ["Three bands meet at the conduction bottom.", "Three bands meet at the valence top.", "With spin–orbit coupling the conduction bottom is at P, so the electrons' masses may differ from these.", "The remaining notes are on the crystal's structure and ground state.", "Learned potentials relaxed some other structures of this formula and put them higher, and DFT didn't calculate them, so one may still be lower.", "Without spin–orbit coupling, a wide gap in r²SCAN of an oxide of Bi is typically within about 10% of the measured edge of absorption."], "on_the_method": {"known_error": "We have no test on bands as narrow as its electrons' and holes', whose masses depend strongly on the functional, and whose real carriers often hop as small polarons."}}, "run_times": {"this_property": ["r²SCAN single point with band energies, 2 runs (28 atoms, 3×3×3 k-mesh): 18 s (bands at 2 k-points) and 25 s (bands at 10 k-points) on 4 vCPUs (AMD EPYC).", "r²SCAN single point with band energies, 4 runs (28 atoms, 3×3×3 k-mesh): from 27 s (bands at 77 k-points) to 88 s (bands at 320 k-points) on 16 vCPUs (AMD EPYC), summing to 4.0 min.", "BoltzTraP2, band interpolation and Boltzmann transport (28 atoms, 11 bands, 127 irreducible k-points): 4 s on 4 vCPUs (Intel Xeon).", "Together these used 66 vCPU-minutes."]}}